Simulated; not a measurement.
{"formula": "K2SrTh2Mo6O24", "space_group": "P-1", "property": "electric field gradients and quadrupole couplings", "method": {"name": "r²SCAN", "program": "dft", "known_error": "In our tests on 74 crystals, 83 quadrupole couplings of various elements lay typically 10% from the measured ones, and within 25% four times in five, though small ones can be far off."}, "notes": ["The gradients are for atoms at rest. Vzz is the tensor's principal value of largest size. A coupling is the size of eQVzz/h, for the isotope's tabulated quadrupole moment Q (Stone, IAEA, INDC(NDS)-0833, 2021). A site's number counts its element's sites in the structure's order.", "Spin–orbit coupling is left out, which can move the gradients at and beside Th. In our tests it moved some heavy elements' by next to nothing, and Bi's in Bi₂Se₃ by over half.", "We haven't compared a gradient at Th1 and Th2 with measurement, so the known error doesn't cover it.", "The remaining notes are on the crystal's structure and ground state.", "The gap in r²SCAN is typically 20 to 30% too narrow, by our tests."], "caution": "Some of these results are doubtful; see the notes after them.", "values": {"sites": {"K1": {"Vzz_1e21_V_per_m2": 2.51, "asymmetry": 0.75, "Vzz_axis": "at 84° to its shortest bond (to O)", "isotope": "39K", "quadrupole_coupling_size_MHz": 3.66, "highest_NQR_line_MHz": 1.99}, "K2": {"Vzz_1e21_V_per_m2": -1.78, "asymmetry": 0.57, "Vzz_axis": "at 48° to its shortest bond (to O)", "isotope": "39K", "quadrupole_coupling_size_MHz": 2.6, "highest_NQR_line_MHz": 1.37}, "Sr": {"Vzz_1e21_V_per_m2": 2.59, "asymmetry": 0.79, "isotope": "87Sr", "quadrupole_coupling_size_MHz": 19.1, "highest_NQR_line_MHz": 3.02}, "Th1": {"Vzz_1e21_V_per_m2": -17.0, "asymmetry": 0.99, "isotope": "229Th", "quadrupole_coupling_size_MHz": 1278, "highest_NQR_line_MHz": 339}, "Th2": {"Vzz_1e21_V_per_m2": 26.0, "asymmetry": 0.42, "isotope": "229Th", "quadrupole_coupling_size_MHz": 1955, "highest_NQR_line_MHz": 568}, "Mo1": {"Vzz_1e21_V_per_m2": -9.95, "asymmetry": 0.64, "isotope": "95Mo", "quadrupole_coupling_size_MHz": 5.29, "highest_NQR_line_MHz": 1.49}, "Mo2": {"Vzz_1e21_V_per_m2": -8.64, "asymmetry": 0.95, "isotope": "95Mo", "quadrupole_coupling_size_MHz": 4.59, "highest_NQR_line_MHz": 1.23}, "Mo3": {"Vzz_1e21_V_per_m2": -13.7, "asymmetry": 0.9, "isotope": "95Mo", "quadrupole_coupling_size_MHz": 7.27, "highest_NQR_line_MHz": 1.95}, "Mo4": {"Vzz_1e21_V_per_m2": 11.0, "asymmetry": 0.78, "isotope": "95Mo", "quadrupole_coupling_size_MHz": 5.87, "highest_NQR_line_MHz": 1.61}, "Mo5": {"Vzz_1e21_V_per_m2": -7.75, "asymmetry": 0.48, "isotope": "95Mo", "quadrupole_coupling_size_MHz": 4.13, "highest_NQR_line_MHz": 1.19}, "Mo6": {"Vzz_1e21_V_per_m2": -12.8, "asymmetry": 1.0, "isotope": "95Mo", "quadrupole_coupling_size_MHz": 6.84, "highest_NQR_line_MHz": 1.81}, "O1": {"Vzz_1e21_V_per_m2": -3.39, "asymmetry": 1.0, "isotope": "17O", "quadrupole_coupling_size_MHz": 2.1, "highest_NQR_line_MHz": 0.556}, "O2": {"Vzz_1e21_V_per_m2": 3.64, "asymmetry": 0.55, "isotope": "17O", "quadrupole_coupling_size_MHz": 2.26, "highest_NQR_line_MHz": 0.643}, "O3": {"Vzz_1e21_V_per_m2": 2.04, "asymmetry": 0.97, "isotope": "17O", "quadrupole_coupling_size_MHz": 1.26, "highest_NQR_line_MHz": 0.336}, "O4": {"Vzz_1e21_V_per_m2": 2.92, "asymmetry": 0.82, "isotope": "17O", "quadrupole_coupling_size_MHz": 1.81, "highest_NQR_line_MHz": 0.493}, "O5": {"Vzz_1e21_V_per_m2": -1.38, "asymmetry": 0.49, "isotope": "17O", "quadrupole_coupling_size_MHz": 0.856, "highest_NQR_line_MHz": 0.246}, "O6": {"Vzz_1e21_V_per_m2": -1.37, "asymmetry": 0.85, "isotope": "17O", "quadrupole_coupling_size_MHz": 0.845, "highest_NQR_line_MHz": 0.229}, "O7": {"Vzz_1e21_V_per_m2": -2.13, "asymmetry": 0.95, "isotope": "17O", "quadrupole_coupling_size_MHz": 1.32, "highest_NQR_line_MHz": 0.352}, "O8": {"Vzz_1e21_V_per_m2": -1.31, "asymmetry": 0.54, "isotope": "17O", "quadrupole_coupling_size_MHz": 0.812, "highest_NQR_line_MHz": 0.232}, "O9": {"Vzz_1e21_V_per_m2": -1.04, "asymmetry": 0.42, "isotope": "17O", "quadrupole_coupling_size_MHz": 0.644, "highest_NQR_line_MHz": 0.187}, "O10": {"Vzz_1e21_V_per_m2": -3.12, "asymmetry": 0.46, "isotope": "17O", "quadrupole_coupling_size_MHz": 1.93, "highest_NQR_line_MHz": 0.557}, "O11": {"Vzz_1e21_V_per_m2": 4.24, "asymmetry": 0.63, "isotope": "17O", "quadrupole_coupling_size_MHz": 2.63, "highest_NQR_line_MHz": 0.738}, "O12": {"Vzz_1e21_V_per_m2": 1.69, "asymmetry": 0.53, "isotope": "17O", "quadrupole_coupling_size_MHz": 1.05, "highest_NQR_line_MHz": 0.299}, "O13": {"Vzz_1e21_V_per_m2": 1.14, "asymmetry": 0.22, "isotope": "17O", "quadrupole_coupling_size_MHz": 0.705, "highest_NQR_line_MHz": 0.209}, "O14": {"Vzz_1e21_V_per_m2": -3.93, "asymmetry": 0.7, "isotope": "17O", "quadrupole_coupling_size_MHz": 2.43, "highest_NQR_line_MHz": 0.676}, "O15": {"Vzz_1e21_V_per_m2": 1.23, "asymmetry": 0.56, "isotope": "17O", "quadrupole_coupling_size_MHz": 0.764, "highest_NQR_line_MHz": 0.217}, "O16": {"Vzz_1e21_V_per_m2": -2.7, "asymmetry": 1.0, "isotope": "17O", "quadrupole_coupling_size_MHz": 1.67, "highest_NQR_line_MHz": 0.442}, "O17": {"Vzz_1e21_V_per_m2": -3.25, "asymmetry": 0.51, "isotope": "17O", "quadrupole_coupling_size_MHz": 2.01, "highest_NQR_line_MHz": 0.577}, "O18": {"Vzz_1e21_V_per_m2": 1.32, "asymmetry": 0.58, "isotope": "17O", "quadrupole_coupling_size_MHz": 0.817, "highest_NQR_line_MHz": 0.232}, "O19": {"Vzz_1e21_V_per_m2": -3.45, "asymmetry": 0.19, "isotope": "17O", "quadrupole_coupling_size_MHz": 2.14, "highest_NQR_line_MHz": 0.636}, "O20": {"Vzz_1e21_V_per_m2": -4.19, "asymmetry": 0.91, "isotope": "17O", "quadrupole_coupling_size_MHz": 2.59, "highest_NQR_line_MHz": 0.695}, "O21": {"Vzz_1e21_V_per_m2": -4.14, "asymmetry": 0.72, "isotope": "17O", "quadrupole_coupling_size_MHz": 2.56, "highest_NQR_line_MHz": 0.71}, "O22": {"Vzz_1e21_V_per_m2": -2.63, "asymmetry": 0.32, "isotope": "17O", "quadrupole_coupling_size_MHz": 1.63, "highest_NQR_line_MHz": 0.479}, "O23": {"Vzz_1e21_V_per_m2": 1.68, "asymmetry": 0.6, "isotope": "17O", "quadrupole_coupling_size_MHz": 1.04, "highest_NQR_line_MHz": 0.295}, "O24": {"Vzz_1e21_V_per_m2": -1.76, "asymmetry": 0.31, "isotope": "17O", "quadrupole_coupling_size_MHz": 1.09, "highest_NQR_line_MHz": 0.32}}}, "structure": {"cell": {"a": 7.996, "b": 8.303, "c": 16.005, "alpha": 101.59, "beta": 103.01, "gamma": 96.64}, "sites": [["K", "2i", 0.1439, -0.007, 0.1596], ["K", "2i", 0.2, 0.2216, 0.4398], ["Sr", "2i", 0.3372, 0.8695, 0.8404], ["Th", "2i", 0.0539, 0.4993, 0.1601], ["Th", "2i", 0.3112, 0.8084, 0.5023], ["Mo", "2i", 0.0879, 0.5512, 0.6482], ["Mo", "2i", 0.1433, 0.1743, 0.6678], ["Mo", "2i", 0.2264, 0.2517, 0.9972], ["Mo", "2i", 0.3903, 0.6666, 0.0202], ["Mo", "2i", 0.4595, 0.8685, 0.3154], ["Mo", "2i", 0.4804, 0.5081, 0.6619], ["O", "2i", 0.0401, 0.6737, 0.7456], ["O", "2i", 0.0521, 0.3238, 0.9221], ["O", "2i", 0.0544, 0.8843, 0.4182], ["O", "2i", 0.087, 0.3666, 0.73], ["O", "2i", 0.126, 0.043, 0.7372], ["O", "2i", 0.1253, 0.5495, 0.414], ["O", "2i", 0.1248, 0.2471, 0.0862], ["O", "2i", 0.133, 0.7085, 0.5917], ["O", "2i", 0.1895, 0.0458, 0.9379], ["O", "2i", 0.2111, 0.3866, 0.5985], ["O", "2i", 0.2136, 0.6574, 0.9222], ["O", "2i", 0.2486, 0.7633, 0.2547], ["O", "2i", 0.2716, 0.5417, 0.0759], ["O", "2i", 0.276, 0.052, 0.5964], ["O", "2i", 0.317, 0.4368, 0.2618], ["O", "2i", 0.3497, 0.6153, 0.728], ["O", "2i", 0.3845, 0.3875, 0.9398], ["O", "2i", 0.4116, 0.868, 0.0818], ["O", "2i", 0.4083, 0.2877, 0.7271], ["O", "2i", 0.4119, 0.9983, 0.417], ["O", "2i", 0.4699, 0.6921, 0.4062], ["O", "2i", 0.4576, 0.2589, 0.0613], ["O", "2i", 0.4837, 0.6369, 0.5858], ["O", "2i", 0.4957, 0.0297, 0.2643]], "relaxed_in": "r²SCAN", "starting_structure": "a measured one from the Crystallography Open Database"}, "ground_state": {"method": "r²SCAN", "program": "dft", "energy_above_hull_meV_per_atom": 27, "magnetic_order": "none"}, "notes_on_the_results": {"notes": ["Where the asymmetry is near 1, Vzz's sign and axis say little."]}, "run_times": {"this_property": ["r²SCAN single point with electric field gradients (70 atoms, 50 k-points): 79 s on 16 vCPUs (AMD EPYC)."]}}